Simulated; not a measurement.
{"title": "H₂(g) + Cl* → H* + HCl(g), at a surface In atom on otherwise H-covered InN(0001)", "sort": "exchange with a surface group", "process": "epitaxy on InN from the vapour, or its doping, pretreatment or contamination", "equation": "H₂(g) + Cl* → H* + HCl(g)", "surface": "H-covered InN(0001): the face that ends in In. Three top atoms in four bear H, except at the reacting site. The site is two neighbouring top atoms (In and In), of which the first bears Cl and the second H. The step takes place at the first of those two atoms. In the equation, * marks a group on the surface.", "molecules": ["hydrogen"], "series": [{"series": "exchange with a surface group, as the crystal changes (reaction: H₂(g) + Cl* → H* + HCl(g); face: (0001); cover of the other sites: H; other atom's group: H)", "what_changes": "the crystal", "here": "InN, at a surface In atom, with one top atom in four uncovered"}, {"series": "exchange with a surface group, as the reaction changes (crystal: InN; face: (0001); cover of the other sites: H; other atom's group: H; at a surface In atom, with one top atom in four uncovered)", "what_changes": "the reaction", "here": "H₂(g) + Cl* → H* + HCl(g)"}], "method": {"slab": "The slab has 8 atomic layers, and was built at the bulk's r²SCAN+rVV10 lattice constants. Its lowest two layers are held, as is the underside's ending of H on three dangling bonds in four and BF₃ on the fourth. The top's reconstruction and cover were chosen, and weren't tested against others. For this record DFT relaxed all but the 45 held atoms of the slab's 126 (In₄₈B₃N₄₈H₁₇ClF₉), in a periodic cell of 12.25 by 12.25 Å at 120° (1.30 nm²) that is 27.5 Å high.", "dft": "Plane-wave PAW DFT in our DFT code, with a cutoff of 570 eV (around which the plane waves fade out), a 2×2 mesh of k-points shifted from Γ by 0.5 and 0.5 of a step, Gaussian smearing of 0.02 eV and a dipole correction. Each gas is one molecule in a box, at the same cutoff. Structures were converged on r²SCAN+rVV10's own forces, to 0.03 eV/Å unless a doubt says otherwise, by our optimiser, in which a learned potential only chooses the next point. Each energy is then a single point with a search for lower electronic states, magnetic ones included. The values in HSE06-D3(BJ), rev-vdW-DF2, RPBE and ωB97M-V are such single points on r²SCAN+rVV10's structures, and not those methods' own minima or saddles. RPBE has no dispersion term, so can put a state that dispersion binds, as it does a large adsorbed molecule, far too high.", "search": "Paths were searched with the potential PET-MAD (PET-MAD-S 1.6, learned from r²SCAN without spin), with D3(BJ) added. From 1 choice of reacting atoms it relaxed 240 poses with the bonds half made, tried to climb from 9 of them to saddles, and drove the bonds from 30 other starts, and found 10 paths, repeats included. One of the lowest paths was then tried in DFT. A lower path, or another reaction altogether, may exist. Any barrier between the gas and the path's start wasn't searched for in DFT.", "zero_point_terms": "They are harmonic, from the vibrations of 7 atoms at and around the reacting bonds, with all the others held. Each is for r²SCAN+rVV10's own states, and needn't suit a method whose value is between others.", "warnings": "The optimiser's points go through the program's interface for dynamics, which can warn of a trajectory's energy whenever the search jumps to an unrelated structure. A real change of electronic state at a given structure shows against its single point, and is then listed as a doubt."}, "known_errors": ["This sort of step hasn't been checked against measurements. Where 17 of our saddles' energies from the gas were set against experiments, mostly for small molecules on silicon and metals, r²SCAN+rVV10 was off by 0.38 eV on average (70% of their mean size), and too low in 16. On the same structures the error was 0.30 eV (55%) in rev-vdW-DF2, 0.28 eV (51%) in RPBE.", "In 94 random steps of this kind, a second search with two to four times the tries found a path more than 0.1 eV lower, or one with no barrier, in 6, where barriers averaged 1.0 eV. Six slower ones hadn't ended, and neither search can find a mechanism that wasn't among its routes.", "On our structures, mostly of non-metals, VASP's single points repeated 133 of r²SCAN+rVV10's barriers to 0.008 eV on average (1% of their mean size), and 159 reaction energies to 0.012 eV (1%). A finer k-mesh moved such values by under 0.01 eV on average (under 1%), and by 0.17 eV at most.", "Energies are electronic ones, extrapolated to no smearing, with no zero-point, thermal or entropy terms and no spin–orbit coupling. They hold for this slab and coverage, and the slab's size wasn't varied for this case."], "reacting_bonds": {"site_and_mechanism": "the molecule's H atom bonds to the surface group's Cl atom, and the rest of the molecule stays on the surface", "bonds_to_form": ["H128–Cl126"], "bonds_to_break": ["H127–H128"], "pairs_that_the_search_drew_together": ["H127–In6"], "bonds_free_to_break_or_stay": ["In6–Cl126"]}, "outcome": "No saddle was found. The atoms were dragged into the product's bonding, and fell out of it when they were let go. So as far as it was followed, the step needs only the rise to the products apart. The rest of the way to the gas wasn't calculated.", "values": [{"quantity": "rise with no saddle", "definition": "The energy of the products apart less that of the path's start. r²SCAN+rVV10 found no saddle on the way. The other methods didn't test for one.", "eV": {"r²SCAN+rVV10": 1.58, "HSE06-D3(BJ)": 1.56, "rev-vdW-DF2": 1.45, "RPBE": 1.11, "ωB97M-V": 1.56}, "agreement": "The slab's 4 methods with dispersion span 0.13 eV, or 8% of r²SCAN+rVV10's value.", "zero_point_term_to_add_eV": {"r²SCAN+rVV10": -0.03}}, {"quantity": "adsorption energy", "definition": "The energy of the path's start less that of the reactants apart. It's negative where the gas binds, before it reacts. Only places near the reacting sites were searched.", "eV": {"r²SCAN+rVV10": -0.2, "HSE06-D3(BJ)": -0.21, "rev-vdW-DF2": -0.15, "RPBE": 0.0, "ωB97M-V": -0.23}, "agreement": "The slab's 4 methods with dispersion agree on the sign, and span 0.08 eV, or 40% of r²SCAN+rVV10's value.", "zero_point_term_to_add_eV": {"r²SCAN+rVV10": 0.07}}, {"quantity": "reaction energy", "definition": "The energy of the products apart less that of the reactants apart. It's negative where the step releases energy. The surface after was relaxed from this path's end, and may not be in its lowest form.", "eV": {"r²SCAN+rVV10": 1.38, "HSE06-D3(BJ)": 1.35, "rev-vdW-DF2": 1.29, "RPBE": 1.12, "ωB97M-V": 1.33}, "agreement": "The slab's 4 methods with dispersion agree on the sign, and span 0.09 eV, or 7% of r²SCAN+rVV10's value. RPBE, without dispersion, has the same sign as r²SCAN+rVV10.", "zero_point_term_to_add_eV": {"r²SCAN+rVV10": 0.04}}, {"quantity": "reaction energy to the lowest product found", "definition": "The same equation's energy, to the lowest product of a separate search over sites and conformers, which a learned potential proposed and DFT relaxed. No path to that product was calculated. This case's series take this value. In it In6 is bonded to H127, N17, N20 and N16; H127 is bonded to In6.", "eV": {"r²SCAN+rVV10": 1.3, "HSE06-D3(BJ)": 1.26, "rev-vdW-DF2": 1.21, "RPBE": 1.02, "ωB97M-V": 1.23}, "agreement": "The slab's 4 methods with dispersion agree on the sign, and span 0.09 eV, or 7% of r²SCAN+rVV10's value. RPBE, without dispersion, has the same sign as r²SCAN+rVV10."}], "states": {"about": "All of these are r²SCAN+rVV10's, unless a key names another method. An atom's number is its place in the cell, and a bonded neighbour is any atom within about 1.3 times the sum of the covalent radii, which at a saddle can be a mere contact. Energies count from the surface before the step, with any arriving gas far away. Stiff vibrations are the harmonic ones above 1300 cm⁻¹, of the atoms around the reacting bonds alone. A slab's gap and edges are those of the whole thin slab at its k-points, surface states and underside included, so they aren't the material's own. Those points omit Γ, so they can overstate even the slab's gap, and serve only to compare states. Where a molecule has no bound empty level, its LUMO is a state of its box. The dipole is the whole cell's, and is positive where its positive end is on top.", "in_order": [{"state": "the surface before the step", "is": "a minimum", "lengths_Å": {"In6–Cl126": 2.37}, "bonded_neighbours_Å": {"In6": "N17 2.15, N16 2.17, N20 2.17, Cl126 2.37", "Cl126": "In6 2.37"}, "bader_charges_e": {"In6": 1.57, "Cl126": -0.64}, "gap_eV": {"r²SCAN+rVV10": 1.36, "HSE06-D3(BJ)": 1.98}, "band_edges_from_the_vacuum_eV": {"r²SCAN+rVV10": {"highest_filled": -6.94, "lowest_empty": -5.59}, "HSE06-D3(BJ)": {"highest_filled": -7.39, "lowest_empty": -5.41}}, "dipole_e_Å": 0.54}, {"state": "the arriving gas", "is": "a molecule of H₂", "lengths_Å": {"H127–H128": 0.74}, "stiff_vibrations_per_cm": [4431], "bonded_neighbours_Å": {"H127": "H128 0.74", "H128": "H127 0.74"}, "bader_charges_e": {"H127": 0.0, "H128": 0.0}, "homo_lumo_gap_eV": {"r²SCAN+rVV10": 10.91, "HSE06-D3(BJ)": 11.49}}, {"state": "the path's start", "is": "a minimum", "energy_eV": -0.2, "lengths_Å": {"H128–Cl126": 3.7, "H127–H128": 0.75, "H127–In6": 4.36, "In6–Cl126": 2.37}, "stiff_vibrations_per_cm": [4260], "bonded_neighbours_Å": {"In6": "N17 2.16, N16 2.17, N20 2.17, Cl126 2.37", "Cl126": "In6 2.37", "H127": "H128 0.75", "H128": "H127 0.75"}, "bader_charges_e": {"In6": 1.57, "Cl126": -0.65, "H127": 0.01, "H128": 0.01, "sum over the atoms from the gas": 0.02}, "gap_eV": {"r²SCAN+rVV10": 1.36, "HSE06-D3(BJ)": 1.98}, "dipole_e_Å": 0.63}, {"state": "the path's end", "is": "no minimum, but the point to which the atoms were dragged", "energy_eV": 1.19, "lengths_Å": {"H128–Cl126": 1.28, "H127–H128": 2.89, "H127–In6": 4.05, "In6–Cl126": 4.41}, "other_bonds_since_the_reactants": "In1–H127 formed"}, {"state": "the surface after the step", "is": "a minimum", "lengths_Å": {"H127–In6": 4.09}, "stiff_vibrations_per_cm": [1767], "bonded_neighbours_Å": {"In6": "N16 2.09, N17 2.10, N20 2.12", "H127": "In1 1.73"}, "bader_charges_e": {"In6": 1.47, "H127": -0.34}, "gap_eV": {"r²SCAN+rVV10": 1.36, "HSE06-D3(BJ)": 1.98}, "band_edges_from_the_vacuum_eV": {"r²SCAN+rVV10": {"highest_filled": -6.62, "lowest_empty": -5.26}, "HSE06-D3(BJ)": {"highest_filled": -7.06, "lowest_empty": -5.08}}, "dipole_e_Å": 0.77, "other_bonds_since_the_reactants": "In1–H127 formed"}, {"state": "the leaving gas", "is": "a molecule of HCl", "lengths_Å": {"H128–Cl126": 1.28}, "stiff_vibrations_per_cm": [2972], "bonded_neighbours_Å": {"Cl126": "H128 1.28", "H128": "Cl126 1.28"}, "bader_charges_e": {"Cl126": -0.29, "H128": 0.29}, "homo_lumo_gap_eV": {"r²SCAN+rVV10": 7.77, "HSE06-D3(BJ)": 8.29}}]}, "structures": {"about": "Positions in Å of the reacting groups and the atoms that hold them, with the vacuum along +z. The slab is periodic in its plane, so two bonded atoms may be printed a cell apart. The minima and saddles are r²SCAN+rVV10's.", "the path's start": "In1 4.08 -0.01 16.95; In6 4.07 3.54 17.23; N16 5.14 1.78 16.56; N17 2.01 3.54 16.57; N20 5.15 5.29 16.55; Cl126 4.08 3.61 19.60; H127 4.45 -0.17 19.49; H128 3.71 -0.08 19.48", "the surface after the step": "In1 4.07 -0.02 17.41; In6 4.08 3.50 16.88; N16 5.14 1.73 16.55; N17 2.00 3.53 16.55; N20 5.14 5.31 16.56; H127 4.11 0.09 19.13"}, "run_times": ["relaxations with the learned potential PET-MAD and D3(BJ) (126 atoms): 34 s on 8 vCPUs (AMD EPYC).", "search for the step's paths with the learned potential PET-MAD and D3(BJ), 3 runs (128 atoms): 556 to 5,795 s each on 16 vCPUs (AMD EPYC, Intel Xeon).", "r²SCAN+rVV10 relaxation in our DFT code, with the learned potential PET-MAD choosing the steps, 6 runs (126 to 128 atoms): 71 to 270 s each on 16 vCPUs (AMD EPYC, Intel Xeon).", "r²SCAN+rVV10 single point in our DFT code, with a search for lower electronic states, 8 runs (126 to 128 atoms): 164 to 376 s each on 16 vCPUs (AMD EPYC, AMD EPYC 9755, Intel Xeon, Intel Xeon 6975P-C).", "r²SCAN+rVV10 relaxation of a molecule in our DFT code, with the learned potential PET-MAD choosing the steps, 3 runs (2 atoms): 29 to 45 s each on 8 vCPUs (AMD EPYC, Intel Xeon).", "r²SCAN+rVV10 single point of a molecule in our DFT code, with a search for lower electronic states, 3 runs (2 atoms): 20 to 41 s each on 8 vCPUs (AMD EPYC, AMD EPYC 9755).", "r²SCAN+rVV10 search for saddles and their ends in our DFT code, with the learned potential PET-MAD choosing the steps, 2 runs (128 atoms): 1,738 to 4,276 s each on 16 vCPUs (AMD EPYC).", "search for the lowest product with the learned potential PET-MAD and D3(BJ), 2 runs (128 atoms): 130 to 173 s each on 16 vCPUs (AMD EPYC, Intel Xeon).", "rev-vdW-DF2 single point of a molecule in our DFT code, with a search for lower electronic states, 3 runs (2 atoms): 13 to 19 s each on 8 vCPUs (AMD EPYC, Intel Xeon).", "RPBE single point of a molecule in our DFT code, with a search for lower electronic states, 3 runs (2 atoms): 6 to 9 s each on 8 vCPUs (AMD EPYC 9755, Intel Xeon).", "HSE06-D3(BJ) single point of a molecule in our DFT code, with a search for lower electronic states, 3 runs (2 atoms): 11 to 17 s each on 8 vCPUs (AMD EPYC, AMD EPYC 9755).", "ωB97M-V single point of a molecule in our DFT code, with a search for lower electronic states, 3 runs (2 atoms): 48 to 86 s each on 8 vCPUs (AMD EPYC, AMD EPYC 9755, Intel Xeon).", "rev-vdW-DF2 single point in our DFT code, with a search for lower electronic states, 3 runs (126 to 128 atoms): 115 to 169 s each on 16 vCPUs (AMD EPYC, Intel Xeon, Intel Xeon 6975P-C).", "RPBE single point in our DFT code, with a search for lower electronic states, 3 runs (126 to 128 atoms): 144 to 222 s each on 16 vCPUs (AMD EPYC 9755, Intel Xeon, Intel Xeon 6975P-C).", "HSE06-D3(BJ) single point in our DFT code, with a search for lower electronic states, 2 runs (126 to 128 atoms): 32 to 40 s each on one H100.", "ωB97M-V single point in our DFT code, with a search for lower electronic states, 3 runs (126 to 128 atoms): 78 to 97 s each on one H100.", "HSE06-D3(BJ) single point in our DFT code, with a search for lower electronic states (126 atoms): 1,323 s on 16 vCPUs (Intel Xeon).", "a run of our DFT code that needed more memory (126 atoms): 1,911 s on 16 vCPUs (AMD EPYC).", "r²SCAN+rVV10 force constants by finite differences in our DFT code, 5 runs (126 to 128 atoms): 582 to 1,433 s each on 16 vCPUs (AMD EPYC, AMD EPYC 9755).", "r²SCAN+rVV10 force constants by finite differences in our DFT code, 3 runs (2 atoms): 34 to 40 s each on 8 vCPUs (AMD EPYC, AMD EPYC 9755, Intel Xeon).", "rev-vdW-DF2 single points on 2 structures in our DFT code, with a search for lower electronic states (128 atoms): 488 s on 16 vCPUs (AMD EPYC 9755).", "RPBE single points on 2 structures in our DFT code, with a search for lower electronic states (128 atoms): 372 s on 16 vCPUs (AMD EPYC 9755).", "HSE06-D3(BJ) single points on 2 structures in our DFT code, with a search for lower electronic states (128 atoms): 57 s on one H100.", "ωB97M-V single points on 2 structures in our DFT code, with a search for lower electronic states (128 atoms): 160 s on one H100."]}